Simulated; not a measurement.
{"formula": "Y3ZnTe", "space_group": "C2/m", "property": "plasma frequency and Fermi velocity", "method": {"name": "r²SCAN+rVV10", "program": "The DFT code and BoltzTraP2 26.3.1", "known_error": "In our tests on 28 metals, its plasma frequencies missed the measured ones by 13% in the median and were mostly too high, most of all in the magnets Fe and FeSn, at 1.7 and 2.6 times the measured."}, "notes": ["BoltzTraP2 interpolated the bands from 2378 irreducible k-points. The sums over the Fermi surface are at 300 K, without spin–orbit coupling. The plasma frequency is Drude's, unscreened. All electrons are taken to have one mean free path λ, which isn't calculated. Correlations that make electrons heavier are left out.", "These are the figures of the magnetic order that is given, and can change much with that order.", "The remaining notes are on the crystal's structure and ground state.", "r²SCAN+rVV10 can give a metal moments that are too large, or that the real one lacks, and can choose the wrong order."], "caution": "The crystal's structure or ground state is in some doubt; see the notes after the results.", "structure": {"cell": {"a": 22.128, "b": 3.968, "c": 6.215, "beta": 98.74}, "sites": [["Y", "4i", -0.0008, 0, 0.2553], ["Y", "4i", 0.1948, 0, 0.0968], ["Y", "4i", 0.3686, 0, 0.4307], ["Zn", "4i", 0.2329, 0, 0.6075], ["Te", "4i", 0.413, 0, 0.9509]], "relaxed_in": "r²SCAN+rVV10", "starting_structure": "a calculated one from the Alexandria database"}, "values": {"plasma_frequency_eV": 2.02, "rms_fermi_velocity_1e5_m_per_s": 2.8, "resistivity_times_mean_free_path_1e-16_ohm_m2": 36.3, "lowest_plasma_frequency_eV": 0.99, "highest_plasma_frequency_eV": 3.17, "resistivity_times_mean_free_path_along_best_axis_1e-16_ohm_m2": 15.7, "resistivity_times_mean_free_path_along_worst_axis_1e-16_ohm_m2": 120}, "ground_state": {"method": "r²SCAN+rVV10", "program": "dft", "energy_above_hull_meV_per_atom": 51, "magnetic_order": "antiferromagnetic", "kind_of_order_is_decided_in_this_method": false}, "notes_on_the_results": {"notes": ["The plasma frequency is 3.17 eV along b, 1.14 along a and 0.99 normal to the ab plane, with a root mean square of 2.02. On their own k-mesh, these sums have 0.54 states per eV and atom at the Fermi level.", "The resistivity times λ is 15.7 × 10⁻¹⁶ Ω m² along b, 93.6 at 5° from a and 120 at 5° from the normal to the ab plane, with a harmonic mean of 36.3.", "The remaining notes are on the crystal's structure and ground state.", "The magnetic order is undecided, since the lowest states are too close to rank with confidence."]}, "run_times": {"this_property": ["r²SCAN+rVV10 single point with band energies, 13 runs (20 atoms, 196 k-points, spin-polarised): from 84 s (bands at 43 k-points) to 4.6 min (bands at 320 k-points) on 16 vCPUs (AMD EPYC), summing to 42 min.", "BoltzTraP2, band interpolation and Boltzmann transport, 5 runs (20 atoms): from 6 s (22 bands, 43 irreducible k-points) to 46 s (24 bands, 2,378 irreducible k-points) on 4 vCPUs (AMD EPYC), summing to 78 s.", "Together these used 11 vCPU-hours."]}}